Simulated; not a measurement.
{"formula": "C4H4N4Cl2", "space_group": "P2_1/c", "property": "Bader charges", "method": {"name": "r²SCAN+rVV10, with Bader's analysis of the density", "program": "our DFT code", "known_error": "In our tests on over 100 crystals, our DFT code's and VASP's mean charges of an element differed by 0.01 e in the median, and by about 0.3 e at most, in perchlorates, where our DFT code's match a calculation with all the electrons."}, "notes": ["Sites are numbered by element in the order of the structure's list, and are given only where an element's atoms differ by 0.05 e or more.", "A Bader charge is not an oxidation state: in a salt it's usually smaller, and in an alloy it also counts how the atoms share the space.", "Our own script averages the atoms' charges, and gives any maximum of the density on a bond between two like atoms of a non-metal or metalloid to those atoms.", "The remaining notes are on the crystal's structure and ground state.", "In a crystal of molecules, the gap in r²SCAN+rVV10 was typically 35 to 45% narrower than by G₀W₀ in our tests."], "structure": {"cell": {"a": 3.617, "b": 14.491, "c": 6.559, "beta": 112.58}, "sites": [["C", "4e", 0.0898, 0.0563, 0.1814], ["C", "4e", 0.1743, 0.5812, 0.5321], ["H", "4e", -0.0086, 0.1618, 0.358], ["H", "4e", 0.3485, 0.0831, 0.5091], ["N", "4e", 0.1922, 0.1131, 0.36], ["N", "4e", 0.2605, 0.5273, 0.705], ["Cl", "4e", 0.3973, 0.6894, 0.5739]], "relaxed_in": "r²SCAN+rVV10", "starting_structure": "a measured one from the Crystallography Open Database"}, "values": {"mean_charges_e": {"C": 0.94, "H": 0.46, "N": -1.29, "Cl": -0.23}, "charges_of_unlike_sites_e": {"C1": 1.13, "C2": 0.74}, "mean_basin_volumes_Å3": {"C": 6.6, "H": 3.2, "N": 15.8, "Cl": 28.0}}, "ground_state": {"method": "r²SCAN+rVV10", "program": "our DFT code", "energy_above_hull_meV_per_atom": 189, "magnetic_order": "none"}, "notes_on_the_results": {"notes": ["The remaining notes are on the crystal's structure and ground state.", "Its volume ends 5% smaller than in the measured structure from which it began. The calculation leaves out thermal and zero-point expansion."]}, "run_times": {"this_property": ["Our DFT code, r²SCAN+rVV10 single point with Bader charges (28 atoms, 120 k-points): 17 s on 16 vCPUs (AMD EPYC)."]}}